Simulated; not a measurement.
{"formula": "Sr2RuO4", "space_group": "I4_1/acd", "property": "orbital make-up of the electronic states", "method": {"name": "r²SCAN, with Löwdin's projections of the states", "program": "our DFT code", "known_error": "In our tests on 61 crystals, our DFT code and VASP agreed within 0.05 eV on a centre and 1 point on a share nine times in ten, but another choice of orbitals often changes a share by 10 to 60% of itself, and typically moves a centre by 0.1 eV, or by 0.3 for an early metal's d and 0.7 for a metal's p."}, "notes": ["Our DFT code projects the states on free atoms' orbitals, made orthogonal by Löwdin's method, and our own script averages over energy, so counts and shares are approximate.", "A shell's centre is the mean energy of the middle 80% of its filled states, over all its element's atoms, and its marks are the means around their 10% and 90% points. Its count includes its share of the bonds, so a formally empty shell has one too.", "What a shell has below the lowest energy that is counted, as in the 2s bands of N, O and F, is left out, so its count can be short.", "Energies are from the Fermi level, and states are counted down to −12 eV. A shell may have gaps between its marks, so its centre is a mean and needn't be a level. Weight in a distant band can pull a mark far out, and the centre too.", "Densities of states are of both spins, and are converged to about 5%, except beside narrow peaks and in dips. Those at the Fermi level are averaged over about 0.1 eV, so beside a steep edge they take in its tail.", "The rest of the states lies in shells that aren't named, such as most elements' outer s, or in no orbital, as between the atoms. Most metals' empty p shells aren't projected on, so their neighbours' counts and shares take in part of that weight.", "The empty d shell of Sr is projected on for the shares, and not for the counts.", "The d shell of Sr is wide enough to take in part of the neighbours' states, so its weight at the Fermi level can be too high.", "The remaining notes are on the crystal's structure and ground state.", "Without a U, r²SCAN can turn an insulating oxide or halide with moments into a metal.", "r²SCAN can give a metal moments that are too large, or that the real one lacks, and can choose the wrong order."], "caution": "The crystal's structure or ground state is in some doubt; see the notes after the results.", "structure": {"origin_choice": 2, "cell": {"a": 5.468, "c": 25.71}, "sites": [["Sr", "16d", 0, 0.25, 0.051], ["Ru", "8a", 0, 0.25, 0.375], ["O", "16d", 0, 0.25, 0.2947], ["O", "16f", 0.2168, 0.4668, 0.125]], "relaxed_in": "r²SCAN", "starting_structure": "a calculated one from the Alexandria database"}, "values": {"filled_shells": {"Ru 4d": {"electrons_per_atom": 5.9, "centre_eV": -3.96, "lower_mark_eV": -7.3, "upper_mark_eV": -0.5}, "O 2p": {"electrons_per_atom": 5.1, "centre_eV": -3.84, "lower_mark_eV": -6.6, "upper_mark_eV": -1.9}}, "states_at_the_fermi_level_per_eV_per_atom": 0.21, "mean_states_per_eV_per_atom_in_ranges_from_the_fermi_level": {"−1.5 to 0 eV": 0.35, "−0.3 to 0 eV": 0.31, "0 to 0.3 eV": 0.16, "0 to 1.5 eV": 0.21}, "shares_at_the_fermi_level_percent": {"Ru 4d": 66, "O 2p": 28, "Sr 4d": 4, "the rest": 2}, "states_at_the_fermi_level_per_eV_per_atom_of_its_element": {"Sr 4d": 0.028, "Ru 4d": 0.99, "O 2p": 0.1}}, "ground_state": {"method": "r²SCAN", "program": "our DFT code", "energy_above_hull_meV_per_atom": 0, "magnetic_order": "antiferromagnetic", "kind_of_order_is_decided_in_this_method": false}, "notes_on_the_results": {"notes": ["Within 1.5 eV of the Fermi level the density of states, per eV and atom and averaged over about 0.1 eV, is highest (0.53) at −1.35 eV. It stays above half of that from −1.48 to −0.12 eV. Within 1.5 eV of the Fermi level it is lowest (0.081) at +1.30 eV.", "The remaining notes are on the crystal's structure and ground state.", "The magnetic order is undecided, since the lowest states are too close to rank with confidence.", "The ground state leaves out spin–orbit coupling, which is strong on Ru, and can change or remove the moments, and with them the order and any gap."]}, "run_times": {"this_property": ["Our DFT code, r²SCAN single point with density of states, 2 runs (56 atoms, 147 k-points, 432-point k-mesh for the density of states, spin-polarised): 5.5 to 5.6 min each on 16 vCPUs (AMD EPYC).", "Of these, the runs added for the analysis of the shells (methods run: r²SCAN) used 88 vCPU-minutes.", "Of these, the runs added for the analysis of the Fermi level (methods run: r²SCAN) used 90 vCPU-minutes.", "A calculation may also rest on runs that weren't added for it."]}}